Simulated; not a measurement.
{"property": "core-level binding energies and their shifts (XPS)", "surface": "Ru(0001), with a quarter layer of O in hcp hollows (2×2)", "species": "InCl3 (indium trichloride), adsorbed whole. Its In is bonded to 3 Ru of the surface; 2 of its Cl are each bonded to 1 Ru of the surface.", "structure_from": "r²SCAN+rVV10 in our DFT code relaxed it, after a search with a learned potential. It's the lowest structure found in which the adsorbate stays whole, but the search also met a lower product of a reaction. In that functional it lies at -3.17 eV from the clean slab and the free adsorbate.", "series": ["Core levels after adsorption of the compounds MCl3 on Ru(0001), with a quarter layer of O in hcp hollows (2×2), changing the central atom M", "Core levels after adsorption of InCl3 on the metals, nitrides and oxides that meet in selective deposition, changing the surface", "Core levels after adsorption of InCl3 on Ru(0001), changing how the surface is ended"], "slab": "The slab was cut from the bulk crystal, with 4 atomic layers. The lowest 2 are held at the bulk's places. Here its cell has 64 Ru, 4 O, In and 3 Cl in all, on 1.01 nm², which makes 0.99 of the added species per nm².", "definition": "A binding energy is the energy that takes one electron out of that atom's core shell, with the other electrons relaxed and the nuclei held, as in the main line of an X-ray photoelectron spectrum (XPS). It counts from the Fermi level. For a shift from a gas, the clean face's work function is added. A shift is this line less the other, so that a positive one is a higher binding energy. Its initial-state part is the change in the depth of the shell's Kohn–Sham level without a hole, and its final-state part is the rest, which is negative where the hole is better screened. Satellites, multiplets and vibrations are left out.", "method": "Plane-wave PAW DFT in VASP 6.6.1, in r²SCAN, RPBE and PBEsol, all on that one structure, with a cutoff of 450 eV, real-space projectors, Gaussian smearing of 0.15 eV, a shifted 3×3 mesh, and the Coulomb kernel cut off across the vacuum. The PAW files are Ru, O, In_d and Cl_GW. Each energy is the difference of two self-consistent total energies, with and without the hole (ΔSCF). The hole is spherical and has no spin, and the rest of the core is frozen. The runs have no spin. The electron goes to the Fermi level. Our own classical correction, for a charge and its mirror image with the calculated dipole, takes out the repulsion of the hole's periodic images. Charges are Bader's, from critic2, and count the hole's own. They're only a rough guide to a shift, since a hole makes its atom's basin swell, and the border between two atoms of one element moves easily. So a species' gain of Bader electrons overstates what the hole draws from the slab, most of all where its atom is bonded to the surface. A bond here is a distance within about 0.4 Å of the sum of two covalent radii.", "scale": "The calculation gives only differences, so each functional is made to match one measured line of each element, which no shift depends on: In 3d5/2 at 443.9 eV from the Fermi level in indium (as given by the X-Ray Data Booklet); Cl 2p3/2 at 207.39 eV in HCl gas (as given by Beach, 1985); Ru 3d5/2 at 280 eV from the Fermi level in ruthenium (as given by the X-Ray Data Booklet).", "known_errors": "Our lab check was on faces of metals, clean and with atoms or small molecules. r²SCAN missed 19 measured shifts of the substrate's own top atoms by 0.07 eV on average, or 20% of their mean size (RPBE by 0.06 eV and PBEsol by 0.06 eV), and by 0.1 at most, and had the right sign in 15 of the 15 of 0.2 eV or more. It missed 34 binding energies by 0.20 eV on average, or 0.05% (RPBE by 0.26 eV and PBEsol by 0.27 eV), and by 0.7 at most. In a change of those from one species or surface to another it missed by 0.29 eV, or 23% of the changes' mean size. That met our own marks. It had no case like this one, with such a species on this sort of substrate, so these values' errors may be larger. The scale of In is set in a metallic crystal, and carries over to other materials less well. On such scales r²SCAN's binding energies of gases were off from measurements by -0.1 to +0.1 eV for Sn, -1.2 to -0.3 eV for Ti, -1.1 to -0.3 eV for Cr, +0.3 to +0.4 eV for Fe and +0.2 to +0.9 eV for Co (at most 0.3%), and no other element was tested. A distance between such a line and another element's has that error too, and shifts between like compounds should be surer. On the molecules by which we chose the PAW files, r²SCAN's shifts differed on average from those of all-electron PySCF, whose whole core relaxes, by 0.04 eV for In (2%; 3 molecules; 0.08 eV in the final-state part alone), 0.09 eV for Cl (3%; 7 molecules; 0.03 eV in the final-state part alone) and 0.34 eV for Ru (5%; 3 molecules; 0.07 eV in the final-state part alone). In tests on Al, Cu or Ru, a line moved by 0.02 eV on average and 0.07 at most with the holes twice as far apart, at the same coverage (6 holes, in PBEsol); by 0.01 eV on average and 0.02 at most with a finer k-mesh (6 holes, in PBEsol); by 0.04 eV on average and 0.14 at most with a cutoff of 600 eV and exact projectors (6 holes, in r²SCAN). At the top of a tall species the holes' distance moved one by 0.11 eV. No thicker slab of a metal was tested. No shift of a surface species from a free molecule was checked against measurements, and such a one also has the error of the face's vacuum level. The lines are for this coverage, and include the field of the species in the other cells. In three PBEsol tests outside metals, a quarter of the coverage moved a line by 0.14 to 0.37 eV, or 14 to 27% of the species' change to the vacuum level. A line also depends on its structure: bonds 0.02 Å shorter moved one molecule's Hf 4f by 0.22 eV.", "doubts_on_the_structure": ["It counts as whole, but has 2 In–Cl bonds stretched by over 18%, and so has gone part of the way to a reaction."], "substrate": {"about": "Its own lines are of a hole in a supercell of 96 atoms of the bulk crystal, at the slab's calculated lattice. The scales' crystals have lattices of their own, so even a pure metal's line can differ a little from the one that sets its scale.", "binding_energy_eV": {"Ru 3d5/2": {"r²SCAN": 279.99, "RPBE": 280.0, "PBEsol": 279.99}}, "clean_face's_work_function_eV": {"r²SCAN": 5.21, "RPBE": 5.02, "PBEsol": 5.3}, "work_function_with_the_species_in_r²SCAN_eV": 6.02}, "lines": [{"line": "In 3d5/2", "atom": "In1", "which_is": "In in InCl3, bonded to 3 Cl, and to 3 Ru of the surface", "atoms_like_it_with_itself": 1, "bond_lengths_ang": {"Cl": [2.3, 2.79, 2.8], "surface Ru": [2.69, 2.9, 2.91]}, "height_over_the_clean_face's_outermost_heavy_atom_ang": 1.2, "binding_energy_eV": {"r²SCAN": 444.24, "RPBE": 444.17, "PBEsol": 444.14}, "shifts": [{"from": "free InCl3's In bonded to 3 Cl", "eV": {"r²SCAN": -3.85, "RPBE": -3.86, "PBEsol": -3.71}, "initial-state_part_in_r²SCAN_eV": -0.85, "final-state_part_in_r²SCAN_eV": -3.0}], "in_r²SCAN": {"bader_charge_without_and_with_the_hole_e": [1.16, 1.27], "species'_gain_of_bader_electrons_with_the_hole": 0.87, "correction_for_the_hole's_images_already_included_eV": -0.01}}, {"line": "Cl 2p3/2", "atom": "Cl2", "which_is": "Cl in InCl3, bonded to In, and to Ru of the surface", "atoms_like_it_with_itself": 2, "bond_lengths_ang": {"In": [2.8], "surface Ru": [2.39]}, "height_over_the_clean_face's_outermost_heavy_atom_ang": 1.2, "binding_energy_eV": {"r²SCAN": 197.5, "RPBE": 197.59, "PBEsol": 197.62}, "shifts": [{"from": "free InCl3's Cl bonded to In", "eV": {"r²SCAN": -3.21, "RPBE": -3.22, "PBEsol": -3.03}, "initial-state_part_in_r²SCAN_eV": -0.35, "final-state_part_in_r²SCAN_eV": -2.86}], "in_r²SCAN": {"bader_charge_without_and_with_the_hole_e": [-0.52, 0.0], "species'_gain_of_bader_electrons_with_the_hole": 0.6, "correction_for_the_hole's_images_already_included_eV": -0.02}}, {"line": "Cl 2p3/2", "atom": "Cl3", "which_is": "Cl in InCl3, bonded to In", "atoms_like_it_with_itself": 1, "bond_lengths_ang": {"In": [2.3]}, "height_over_the_clean_face's_outermost_heavy_atom_ang": 3.4, "binding_energy_eV": {"r²SCAN": 197.85, "RPBE": 197.92, "PBEsol": 197.89}, "shifts": [{"from": "free InCl3's Cl bonded to In", "eV": {"r²SCAN": -2.86, "RPBE": -2.89, "PBEsol": -2.77}, "initial-state_part_in_r²SCAN_eV": -0.89, "final-state_part_in_r²SCAN_eV": -1.97}], "in_r²SCAN": {"bader_charge_without_and_with_the_hole_e": [-0.53, 0.07], "species'_gain_of_bader_electrons_with_the_hole": 0.71, "correction_for_the_hole's_images_already_included_eV": -0.18}}, {"line": "Ru 3d5/2", "atom": "Ru4", "which_is": "surface Ru bonded to 9 Ru, and to Cl of the species", "atoms_like_it_with_itself": 2, "bond_lengths_ang": {"Ru": "2.58 to 2.72", "species Cl": [2.39]}, "height_over_the_clean_face's_outermost_heavy_atom_ang": -1.2, "binding_energy_eV": {"r²SCAN": 279.69, "RPBE": 279.73, "PBEsol": 279.75}, "shifts": [{"from": "the substrate's own line", "eV": {"r²SCAN": -0.3, "RPBE": -0.27, "PBEsol": -0.24}, "initial-state_part_in_r²SCAN_eV": -0.25, "final-state_part_in_r²SCAN_eV": -0.05}], "in_r²SCAN": {"bader_charge_without_and_with_the_hole_e": [0.15, -0.16], "correction_for_the_hole's_images_already_included_eV": 0.0}}, {"line": "Ru 3d5/2", "atom": "Ru5", "which_is": "surface Ru bonded to O and 9 Ru, and to In of the species", "atoms_like_it_with_itself": 3, "bond_lengths_ang": {"O": [2.0], "Ru": "2.56 to 2.85", "species In": [2.9]}, "height_over_the_clean_face's_outermost_heavy_atom_ang": -1.2, "binding_energy_eV": {"r²SCAN": 280.01, "RPBE": 279.99, "PBEsol": 280.0}, "shifts": [{"from": "the substrate's own line", "eV": {"r²SCAN": 0.01, "RPBE": 0.0, "PBEsol": 0.01}, "initial-state_part_in_r²SCAN_eV": 0.1, "final-state_part_in_r²SCAN_eV": -0.09}], "in_r²SCAN": {"bader_charge_without_and_with_the_hole_e": [0.19, -0.12], "range_of_the_like_atoms'_initial-state_shifts_from_this_one_eV": [-0.13, 0.01], "correction_for_the_hole's_images_already_included_eV": 0.0}}], "agreement_of_the_functionals": {"shifts_whose_sign_they_agree_on": 4, "shifts_whose_sign_they_disagree_on": 0, "other_shifts_within_0.1_eV_of_zero_in_one_or_more": 1, "their_mean_span": "0.11 eV, or 5% of the shifts' mean size"}, "clean_face's_top_atoms'_binding_energies_in_r²SCAN_eV": ["Ru bonded to O and 9 Ru, 1.1 Å deep: 280.10", "Ru bonded to 9 Ru, 1.2 Å deep: 279.49", "Ru bonded to 12 Ru, 3.2 Å deep: 280.20"], "structure": {"about": "In Å, with z along the outward normal. The atoms with lines are numbered, and the rest of the species and the slab's nearest atoms follow.", "cell_ang": [[10.788, 0.0, 0.0], [-5.394, 9.343, 0.0], [0.0, 0.0, 21.0]], "atoms": ["In1 0.00 0.00 0.00", "Cl2 -2.53 -1.19 -0.01", "Cl3 0.00 0.71 2.19", "Ru4 -2.70 -1.23 -2.39", "Ru5 1.28 1.10 -2.36", "Cl 2.52 -1.20 -0.01", "O 2.72 1.91 -1.23", "Ru 2.68 -1.23 -2.39", "Ru -0.01 1.86 -4.44", "Ru -1.29 1.10 -2.37", "Ru -2.71 -2.80 -4.44", "Ru -4.08 -0.44 -4.43", "Ru -1.35 -0.44 -4.45", "Ru 1.33 -0.43 -4.46", "Ru -0.01 -1.19 -2.42", "Ru 2.69 1.89 -4.50", "Ru -0.01 3.45 -2.44", "Ru -3.98 -3.62 -2.36", "Ru -5.40 -1.14 -2.35", "Ru -1.44 -3.62 -2.36", "Ru -4.14 1.07 -2.36", "Ru 2.68 3.54 -2.36", "Ru 4.13 1.07 -2.35", "O -0.01 -2.84 -1.23", "O -5.40 -2.79 -1.24", "O -2.73 1.91 -1.23", "Ru 1.42 -3.62 -2.36"]}, "run_times": ["the ground state of a slab in VASP, in PBEsol and then RPBE and then r²SCAN (72 atoms): 1,928 s on 16 vCPUs (AMD EPYC).", "a core hole of a slab in VASP, in PBEsol and then RPBE and then r²SCAN, 5 runs (72 atoms): 1,598 to 2,515 s each on 16 vCPUs (AMD EPYC)."]}